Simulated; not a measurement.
{"formula": "TlSb4F13", "space_group": "I-4", "property": "infrared spectrum", "method": {"name": "r²SCAN, from the harmonic vibrations at Γ and the Born charges", "program": "dft", "known_error": "In our tests of r²SCAN on 200 measured infrared and Raman lines of 41 crystals, half of the frequencies were within 1.6% and nine in ten within 7%, soft ones worst, but no intensity was compared with a measurement."}, "notes": ["By symmetry, the optical modes are 12A, seen in Raman spectra alone; and 13B + 13E, seen in both Raman and infrared spectra.", "Only a few kinds of bond are examined in naming a mode's motion, so it may also stretch others.", "The lines are at their harmonic, transverse frequencies. Stability away from Γ wasn't calculated. Intensities are areas, averaged over directions and for a mole of the formula as it's written. A relative one has the largest as 100, and is null where symmetry forbids the line. Brackets give the direction of the field that is absorbed. Only the main shares of the kinetic energy are given.", "The values leave out spin–orbit coupling.", "The remaining notes are on the crystal's structure and ground state.", "Without spin–orbit coupling, the gap in r²SCAN of a halide of Tl or Pb is typically about 10% too narrow."], "caution": "Some of these results are doubtful; see the notes after them.", "values": {"infrared_active_lines": 26, "strongest_line_cm-1": 450, "its_intensity_km_per_mol": 1464, "total_intensity_km_per_mol": 5416, "highest_polar_longitudinal_frequency_cm-1": 584, "lines": [{"frequency_cm-1": 33, "symmetry": "B (∥ c)", "relative_intensity": 18, "raman_active": true, "kinetic_energy": "F 45%, Sb 33%, Tl 22%"}, {"frequency_cm-1": 34, "symmetry": "E (⊥ c)", "relative_intensity": 6, "raman_active": true, "kinetic_energy": "Tl 69%, Sb 19%"}, {"frequency_cm-1": 57, "symmetry": "E (⊥ c)", "relative_intensity": 5, "raman_active": true, "kinetic_energy": "Sb 66%, F 30%", "motion": "shifts SbF₃ groups"}, {"frequency_cm-1": 58, "symmetry": "A", "relative_intensity": null, "raman_active": true, "kinetic_energy": "Sb 72%, F 28%", "motion": "shifts SbF₃ groups"}, {"frequency_cm-1": 70, "symmetry": "B (∥ c)", "relative_intensity": 0, "raman_active": true, "kinetic_energy": "Tl 52%, Sb 31%, F 17%"}, {"frequency_cm-1": 76, "symmetry": "B (∥ c)", "relative_intensity": 0, "raman_active": true, "kinetic_energy": "F 85%"}, {"frequency_cm-1": 80, "symmetry": "E (⊥ c)", "relative_intensity": 5, "raman_active": true, "kinetic_energy": "F 50%, Sb 46%", "motion": "shifts SbF₃ groups"}, {"frequency_cm-1": 88, "symmetry": "A", "relative_intensity": null, "raman_active": true, "kinetic_energy": "Sb 54%, F 46%", "motion": "shifts SbF₃ groups"}, {"frequency_cm-1": 96, "symmetry": "B (∥ c)", "relative_intensity": 0, "raman_active": true, "kinetic_energy": "Sb 65%, F 35%", "motion": "shifts SbF₃ groups"}, {"frequency_cm-1": 108, "symmetry": "B (∥ c)", "relative_intensity": 3, "raman_active": true, "kinetic_energy": "F 73%, Sb 25%", "motion": "turns SbF₃ groups"}, {"frequency_cm-1": 112, "symmetry": "A", "relative_intensity": null, "raman_active": true, "kinetic_energy": "F 58%, Sb 42%", "motion": "shifts SbF₃ groups"}, {"frequency_cm-1": 112, "symmetry": "E (⊥ c)", "relative_intensity": 7, "raman_active": true, "kinetic_energy": "F 74%, Sb 25%", "motion": "turns SbF₃ groups"}, {"frequency_cm-1": 123, "symmetry": "E (⊥ c)", "relative_intensity": 1, "raman_active": true, "kinetic_energy": "F 93%", "motion": "turns SbF₃ groups"}, {"frequency_cm-1": 132, "symmetry": "A", "relative_intensity": null, "raman_active": true, "kinetic_energy": "F 66%, Sb 34%", "motion": "turns SbF₃ groups"}, {"frequency_cm-1": 132, "symmetry": "B (∥ c)", "relative_intensity": 3, "raman_active": true, "kinetic_energy": "F 95%", "motion": "turns SbF₃ groups"}, {"frequency_cm-1": 145, "symmetry": "E (⊥ c)", "relative_intensity": 15, "raman_active": true, "kinetic_energy": "F 80%, Sb 20%", "motion": "turns SbF₃ groups"}, {"frequency_cm-1": 147, "symmetry": "A", "relative_intensity": null, "raman_active": true, "kinetic_energy": "F 88%", "motion": "turns SbF₃ groups"}, {"frequency_cm-1": 175, "symmetry": "B (∥ c)", "relative_intensity": 28, "raman_active": true, "kinetic_energy": "F 83%, Sb 17%"}, {"frequency_cm-1": 178, "symmetry": "E (⊥ c)", "relative_intensity": 21, "raman_active": true, "kinetic_energy": "F 93%"}, {"frequency_cm-1": 189, "symmetry": "A", "relative_intensity": null, "raman_active": true, "kinetic_energy": "F 80%, Sb 20%", "motion": "turns SbF₃ groups"}, {"frequency_cm-1": 231, "symmetry": "B (∥ c)", "relative_intensity": 0, "raman_active": true, "kinetic_energy": "F 95%", "motion": "bends SbF₃ groups"}, {"frequency_cm-1": 233, "symmetry": "E (⊥ c)", "relative_intensity": 11, "raman_active": true, "kinetic_energy": "F 95%", "motion": "bends SbF₃ groups"}, {"frequency_cm-1": 237, "symmetry": "A", "relative_intensity": null, "raman_active": true, "kinetic_energy": "F 93%", "motion": "bends SbF₃ groups"}, {"frequency_cm-1": 246, "symmetry": "E (⊥ c)", "relative_intensity": 30, "raman_active": true, "kinetic_energy": "F 84%, Sb 16%", "motion": "bends SbF₃ groups"}, {"frequency_cm-1": 250, "symmetry": "B (∥ c)", "relative_intensity": 0, "raman_active": true, "kinetic_energy": "F 87%", "motion": "bends SbF₃ groups"}, {"frequency_cm-1": 258, "symmetry": "A", "relative_intensity": null, "raman_active": true, "kinetic_energy": "F 96%", "motion": "bends SbF₃ groups"}, {"frequency_cm-1": 263, "symmetry": "A", "relative_intensity": null, "raman_active": true, "kinetic_energy": "F 86%", "motion": "bends SbF₃ groups"}, {"frequency_cm-1": 288, "symmetry": "E (⊥ c)", "relative_intensity": 3, "raman_active": true, "kinetic_energy": "F 96%", "motion": "bends SbF₃ groups"}, {"frequency_cm-1": 300, "symmetry": "B (∥ c)", "relative_intensity": 0, "raman_active": true, "kinetic_energy": "F 95%", "motion": "bends SbF₃ groups"}, {"frequency_cm-1": 450, "symmetry": "E (⊥ c)", "relative_intensity": 100, "raman_active": true, "kinetic_energy": "F 91%", "motion": "stretches Sb–F antisymmetrically"}, {"frequency_cm-1": 454, "symmetry": "B (∥ c)", "relative_intensity": 5, "raman_active": true, "kinetic_energy": "F 91%", "motion": "stretches Sb–F antisymmetrically"}, {"frequency_cm-1": 476, "symmetry": "A", "relative_intensity": null, "raman_active": true, "kinetic_energy": "F 87%", "motion": "stretches Sb–F antisymmetrically"}, {"frequency_cm-1": 484, "symmetry": "B (∥ c)", "relative_intensity": 65, "raman_active": true, "kinetic_energy": "F 88%", "motion": "stretches Sb–F antisymmetrically"}, {"frequency_cm-1": 490, "symmetry": "A", "relative_intensity": null, "raman_active": true, "kinetic_energy": "F 87%", "motion": "stretches Sb–F"}, {"frequency_cm-1": 496, "symmetry": "E (⊥ c)", "relative_intensity": 13, "raman_active": true, "kinetic_energy": "F 88%", "motion": "stretches Sb–F antisymmetrically"}, {"frequency_cm-1": 536, "symmetry": "A", "relative_intensity": null, "raman_active": true, "kinetic_energy": "F 86%", "motion": "stretches Sb–F"}, {"frequency_cm-1": 554, "symmetry": "E (⊥ c)", "relative_intensity": 29, "raman_active": true, "kinetic_energy": "F 86%", "motion": "stretches Sb–F symmetrically"}, {"frequency_cm-1": 577, "symmetry": "B (∥ c)", "relative_intensity": 3, "raman_active": true, "kinetic_energy": "F 85%", "motion": "stretches Sb–F symmetrically"}]}, "structure": {"cell": {"a": 9.559, "c": 6.564}, "sites": [["Tl", "2a", 0, 0, 0], ["Sb", "8g", 0.0218, 0.3003, 0.4958], ["F", "2c", 0, 0.5, 0.25], ["F", "8g", 0.0736, 0.8489, 0.6542], ["F", "8g", 0.0813, 0.3676, 0.904], ["F", "8g", 0.0993, 0.7653, 0.2774]], "relaxed_in": "r²SCAN", "starting_structure": "a measured one from the Crystallography Open Database"}, "ground_state": {"method": "r²SCAN", "program": "dft", "energy_above_hull_meV_per_atom": 0, "magnetic_order": "none"}, "notes_on_the_results": {"notes": ["The Born charges, as means over directions and each element's atoms, are 1.77 for Tl, 3.67 for Sb and −1.26 for F. A line's dipole needn't follow from the mean Born charges, since their principal values run from 1.42 to 2.45 for Tl, from 3.04 to 4.35 for Sb and from −2.36 to −0.49 for F.", "The polar mode at 33 cm⁻¹ is so soft that a small error in the forces would move it far."]}, "run_times": {"this_property": ["r²SCAN DFPT Γ-point phonons, permittivity and Born charges with their ground state (18 atoms, 32 k-points, further k-points of its own for the field's response): 31 s on 16 vCPUs (AMD EPYC)."]}}